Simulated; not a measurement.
{"film": "hydrogenated amorphous silicon, with 10% H", "guest": "Nb", "charge": "0", "method": "Plane-wave PAW DFT in our DFT code, at Γ, in fixed periodic cells with one added atom of the guest. Many starts were proposed by a learned potential, and r²SCAN found every structure here, with a cutoff of 330 eV, coarse grids and a held total spin. Energies are single points at those structures, with a free spin and the program's search for lower electronic states, in r²SCAN, r²SCAN+rVV10 and PBEsol at 570 eV, and in HSE06 and DD-PBE0 at 510 eV. (The cutoffs are smooth, and the program's warnings quote their upper ends, 10% higher.) Another method may prefer another site, spin or path than r²SCAN's. DD-PBE0 is PBE0 with 1/ε∞ of exact exchange, here 0.09. A full shell with a wide gap was tested for a magnetic state only in r²SCAN. There is no spin–orbit coupling, and no thermal or zero-point term. A cell's highest filled and lowest empty Kohn–Sham levels are given where they lie at the guest, shifted for its images, which can put them outside the gap.", "cells": "The film is modelled by 6 periodic cells, with no surface, which were chosen from 20 for a low energy, a wide gap and few dangling bonds. First learned NEP potentials quenched them from the melt at a median rate of about 20 K/ps and a chosen density, with springs against gas molecules, and the learned PET-MAD-S 1.6 annealed those. r²SCAN, in an earlier build of our DFT code, then aged each by keeping whichever of over 100 local disturbances lowered it, and r²SCAN+rVV10 relaxed it to zero stress. This record uses 3 of them.", "check_against_measurements": "This has only loose comparisons, with trap-limited diffusion in amorphous silicon without hydrogen. r²SCAN's barriers of Cu⁺, Ag⁺ and Li⁺ are 9%, 27% and 41% under those, and neutral Au's is 29% over. In the method's main check, which it missed, singly charged ions' barriers in SiO₂ and As₂Se₃ were about a quarter too low.", "known_errors": "Cells' barriers scatter by a median 21% of their mean. A missed chain leaves a barrier too high, and a missed site too low. Searched twice as hard from another seed, 11 barriers under 2.8 eV moved by a mean of 7% (37% at worst). Higher ones are usually too high: 11 moved by a mean of 12% (39% at worst), mostly downwards. The RPA, at r²SCAN's structures, differed from 113 full shells' barriers by a mean of 4%, and VASP's r²SCAN from 14 barriers by 1%. In cells four times as large, 9 barriers at charge +1 moved by a mean of 1.4%, and 3 other saddles weren't found again. Real films have rarer and deeper traps, and other defects, than a few small cells do.", "film_alone": {"atoms_in_a_cell": {"H": 12, "Si": 108}, "density_g_per_cm3": 2.16, "r²SCAN_permittivity_at_Γ_as_a_median_of_three_cells": {"static": 11.52, "optical": 11.04}, "gap_at_Γ_eV": {"r²SCAN": 1.27, "r²SCAN+rVV10": 1.26, "PBEsol": 1.04, "HSE06": 1.65, "DD-PBE0": 1.51}}, "definitions": "A cell's barrier is the highest top on the lowest chain of hops found that takes the guest from its lowest site to a site at least 10 Å away, and counts from the lowest site. The search, in r²SCAN, pulled the guest from the low sites in many directions, ran elastic bands between some of them, converged the saddles that mattered, and relaxed to both sides of each. The other methods were run only at the first site and r²SCAN's one or two highest tops, so they can miss their own highest. It's that atom's own barrier, with no field and no other defect. The charge is the whole cell's, and the barrier has no correction for its images. The film's strain energy is that of its atoms as they stand, with the guest taken away, over the untouched film. Its lasting change compares the last site with the first, each emptied and relaxed. Two of the film's atoms count as bonded up to 0.33 Å over their covalent radii's sum, unless both are Si, Ge, B or P and they share two or more N, O or C neighbours. A bond is listed as broken or made only if their distance also changes by over 0.5 Å, and a metal's contacts with metals, Si or Ge aren't listed.", "this_charge's_mean_energy_over_the_stablest_at_mid-gap_eV": {"r²SCAN": 0.0, "HSE06": 0.0}, "methods_spread_percent_of_r²SCAN's": 10, "methods_agree_on_the_cells'_order": false, "rates": {"about": "log₁₀ of the rate a second of such a move, from each method's mean barrier, with an assumed prefactor of 10¹³ a second, no field, and the film and the charge unchanged. An error of 0.2 eV is 1.5 powers of ten at 400 °C.", "100 °C": {"r²SCAN": -18.7, "r²SCAN+rVV10": -18.7, "PBEsol": -16.6, "HSE06": -19.8, "DD-PBE0": -18.1, "r²SCAN's_slowest_and_fastest_cells": [-28.7, -12.6]}, "400 °C": {"r²SCAN": -4.6, "r²SCAN+rVV10": -4.6, "PBEsol": -3.4, "HSE06": -5.2, "DD-PBE0": -4.2, "r²SCAN's_slowest_and_fastest_cells": [-10.1, -1.2]}}, "by_cell": {"cell 1": {"search": "6 paths that a learned potential proposed, 189 pulls (62 of them drawing together atoms of the film that had lost a bond) and 11 bands met 127 sites and 0 converged saddles, in 15,411 force calls, of which the last 7,749 gained little or nothing.", "r²SCAN": {"lowest_site": {"film's_bonds_changed": {"broken": {"Si–Si": 2}}, "neighbours_Å": "Si 2.47, Si 2.58, Si 2.63, Si 2.64, Si 2.65, Si 2.85, Si 2.88, Si 3.02, Si 3.02", "cell's_moment_μB": 1.0, "guest's_Hirshfeld_moment_μB": 0.34, "highest_filled_level": {"over_the_film's_valence_edge_eV": 0.28, "share_on_the_guest": 0.16}, "lowest_empty_level": {"over_the_film's_valence_edge_eV": 0.64, "share_on_the_guest": 0.17}, "film's_strain_energy_eV": 2.0, "atoms_within_3.6_Å_of_the_guest_xyz": "Si 2.01 -1.22 -0.75; Si -2.38 -0.94 0.37; Si 0.80 2.23 -1.14; Si -0.08 -1.37 2.25; Si -0.01 1.21 2.35; Si -1.64 -1.54 -1.76; Si -0.74 0.40 -2.75; Si -0.40 2.89 0.77; Si 0.21 -2.82 -1.08"}, "highest_top": {"distance_from_the_lowest_site_Å": 4.5, "film's_bonds_changed_since_then": {"broken": {"Si–Si": 2}, "made": {"Si–Si": 3}}, "neighbours_Å": "Si 2.45, Si 2.52, Si 2.54, Si 2.59, Si 2.62, Si 2.79, Si 2.98", "cell's_moment_μB": 1.0, "guest's_Hirshfeld_moment_μB": 0.59, "lowest_empty_level": {"over_the_film's_valence_edge_eV": 0.94, "share_on_the_guest": 0.33}, "film's_strain_energy_eV": 3.09, "atoms_within_3.6_Å_of_the_guest_xyz": "Si 0.63 -1.32 -1.96; Si -1.59 1.27 1.49; Si 0.50 0.45 2.45; Si 0.57 1.85 -1.73; Si -2.12 -1.51 -0.30; Si 2.52 0.45 1.10; Si 2.62 -1.29 -0.58; Si 0.07 -1.92 2.73; Si -1.64 2.04 -2.37; Si -1.44 -2.32 -2.33"}, "hops": [{"top_eV": 1.59, "top_is": "the highest point of a pull or a band, as no saddle converged", "neighbours_at_the_top_Å": "Si 2.34, Si 2.58, Si 2.63, Si 2.66, Si 2.77, Si 2.97, Si 3.00, Si 3.02", "next_site_eV": 0.47, "neighbours_there_Å": "Si 2.51, Si 2.55, Si 2.62, Si 2.67, Si 2.68, Si 2.72", "guest_moves_Å": 1.8, "film's_largest_move_Å": 1.3}, {"top_eV": 1.31, "top_is": "the highest point of a pull or a band, as no saddle converged", "neighbours_at_the_top_Å": "Si 2.50, Si 2.56, Si 2.60, Si 2.62, Si 3.11, Si 3.12, Si 3.30", "next_site_eV": 0.52, "neighbours_there_Å": "Si 2.57, Si 2.58, Si 2.59, Si 2.66, Si 2.67, Si 2.85, Si 3.04", "guest_moves_Å": 0.3, "film's_largest_move_Å": 0.9}, {"top_eV": 3.08, "top_is": "the highest point of a pull or a band, as no saddle converged", "neighbours_at_the_top_Å": "Si 2.45, Si 2.52, Si 2.54, Si 2.59, Si 2.62, Si 2.79, Si 2.98", "next_site_eV": 1.01, "neighbours_there_Å": "Si 2.43, Si 2.50, Si 2.56, Si 2.57, Si 2.67, Si 2.71, Si 2.77, Si 2.77, Si 2.92", "guest_moves_Å": 4.5, "film's_largest_move_Å": 1.4}, {"top_eV": 2.06, "top_is": "a site with next to no barrier beside it", "neighbours_at_the_top_Å": "Si 2.35, Si 2.55, Si 2.57, Si 2.63, Si 2.73, Si 2.75, Si 2.75, Si 2.92, Si 3.16", "next_site_eV": 1.86, "neighbours_there_Å": "Si 2.43, Si 2.48, Si 2.54, Si 2.65, Si 2.72, Si 2.72, Si 2.73, Si 2.93, Si 3.07, Si 3.09", "guest_moves_Å": 1.9, "film's_largest_move_Å": 0.8, "lesser_sites_passed": 1}, {"top_eV": 2.85, "top_is": "the highest point of a pull or a band, as no saddle converged", "neighbours_at_the_top_Å": "Si 2.46, Si 2.53, Si 2.61, Si 2.76, Si 2.77, Si 2.93, Si 2.97, Si 3.04, Si 3.15, Si 3.35", "next_site_eV": 1.9, "neighbours_there_Å": "Si 2.49, Si 2.57, Si 2.62, Si 2.63, Si 2.71, Si 2.75, Si 2.81, Si 2.98", "guest_moves_Å": 2.7, "film's_largest_move_Å": 0.6, "lesser_sites_passed": 2}, {"top_eV": 2.85, "top_is": "the highest point of a pull or a band, as no saddle converged", "neighbours_at_the_top_Å": "Si 2.52, Si 2.53, Si 2.53, Si 2.53, Si 2.83, Si 2.95, Si 3.14, Si 3.34", "next_site_eV": 1.43, "neighbours_there_Å": "Si 2.41, Si 2.53, Si 2.56, Si 2.61, Si 2.62, Si 2.69, Si 2.87, Si 3.17, Si 3.28", "guest_moves_Å": 2.5, "film's_largest_move_Å": 0.5}], "film's_bonds_changed_at_the_end": {"broken": {"Si–Si": 1}, "made": {"Si–Si": 2}}, "lasting_change_in_the_film_eV": 0.0}}, "cell 2": {"search": "7 paths that a learned potential proposed, 171 pulls (40 of them drawing together atoms of the film that had lost a bond) and 26 bands met 157 sites and 2 converged saddles, in 18,421 force calls, of which the last 3,991 gained little or nothing.", "r²SCAN": {"lowest_site": {"film's_bonds_changed": "none", "neighbours_Å": "H 1.82, H 1.86, H 2.02, Si 2.49, Si 2.61, Si 2.80, Si 2.81, Si 2.99", "cell's_moment_μB": 1.0, "guest's_Hirshfeld_moment_μB": 0.53, "lowest_empty_level": {"over_the_film's_valence_edge_eV": 1.02, "share_on_the_guest": 0.24}, "film's_strain_energy_eV": 2.33, "atoms_within_3.6_Å_of_the_guest_xyz": "H 0.81 -1.50 -0.64; H 0.71 0.26 1.70; H -1.12 -1.30 1.07; Si 0.95 0.15 -2.30; Si 1.92 1.70 -0.50; Si 0.25 1.83 1.88; Si 1.63 -1.88 1.04; Si -1.36 2.42 0.35; Si -1.51 -0.39 -2.34; Si -2.80 0.78 -0.71; H -1.31 -2.68 -0.10; Si -1.75 -1.17 2.47; H 0.98 -3.23 1.05"}, "highest_top": {"distance_from_the_lowest_site_Å": 6.7, "film's_bonds_changed_since_then": {"broken": {"Si–Si": 2}}, "neighbours_Å": "Si 2.44, Si 2.48, Si 2.50, Si 2.59, Si 2.65, Si 2.73, Si 2.81, Si 2.96", "cell's_moment_μB": 1.0, "guest's_Hirshfeld_moment_μB": 0.56, "highest_filled_level": {"over_the_film's_valence_edge_eV": 0.48, "share_on_the_guest": 0.35}, "film's_strain_energy_eV": 2.76, "atoms_within_3.6_Å_of_the_guest_xyz": "Si 1.59 -0.33 1.81; Si -1.20 -1.32 -1.72; Si 2.27 0.41 -0.97; Si -0.58 -2.42 0.72; Si -2.48 0.42 -0.85; Si 0.76 -0.43 -2.58; Si -0.13 1.40 2.43; Si -2.05 1.90 0.98"}, "hops": [{"top_eV": 1.87, "top_is": "the highest point of a pull or a band, as no saddle converged", "neighbours_at_the_top_Å": "H 1.97, H 2.07, Si 2.34, H 2.38, Si 2.53, Si 2.66, Si 2.99, Si 3.21", "next_site_eV": 0.97, "neighbours_there_Å": "H 1.80, H 2.14, Si 2.42, Si 2.50, Si 2.54, Si 3.03, Si 3.10", "guest_moves_Å": 1.7, "film's_largest_move_Å": 1.3, "lesser_sites_passed": 1}, {"top_eV": 1.74, "top_is": "the highest point of a pull or a band, as no saddle converged", "neighbours_at_the_top_Å": "H 2.13, Si 2.50, Si 2.61, Si 2.61, Si 2.70, Si 2.72, Si 2.73, Si 2.74, Si 2.81, Si 3.20", "next_site_eV": 0.57, "neighbours_there_Å": "Si 2.49, Si 2.49, Si 2.60, Si 2.64, Si 2.66, Si 2.74, Si 2.81, Si 2.83, Si 3.25", "guest_moves_Å": 3.3, "film's_largest_move_Å": 1.9, "lesser_sites_passed": 2}, {"top_eV": 1.81, "top_is": "the highest point of a pull or a band, as no saddle converged", "neighbours_at_the_top_Å": "Si 2.50, Si 2.52, Si 2.56, Si 2.62, Si 2.64, Si 2.65, Si 2.69, Si 3.09, Si 3.10", "next_site_eV": 0.79, "neighbours_there_Å": "Si 2.43, Si 2.47, Si 2.58, Si 2.64, Si 2.66, Si 2.69, Si 2.70, Si 2.74, Si 2.84, Si 2.91", "guest_moves_Å": 2.7, "film's_largest_move_Å": 2.2, "lesser_sites_passed": 1}, {"top_eV": 1.89, "top_is": "the highest point of a pull or a band, as no saddle converged", "neighbours_at_the_top_Å": "Si 2.44, Si 2.48, Si 2.50, Si 2.59, Si 2.65, Si 2.73, Si 2.81, Si 2.96", "next_site_eV": 0.21, "neighbours_there_Å": "Si 2.45, Si 2.56, Si 2.56, Si 2.66, Si 2.73, Si 2.75, Si 2.75, Si 2.76", "guest_moves_Å": 3.2, "film's_largest_move_Å": 1.2, "lesser_sites_passed": 2}, {"top_eV": 1.51, "top_is": "the highest point of a pull or a band, as no saddle converged", "neighbours_at_the_top_Å": "H 2.21, Si 2.45, Si 2.47, Si 2.56, Si 2.56, Si 2.67, Si 2.77, Si 3.06", "next_site_eV": 0.47, "neighbours_there_Å": "H 2.13, Si 2.46, Si 2.62, Si 2.68, Si 2.69, Si 2.72, Si 3.03, Si 3.06, Si 3.17", "guest_moves_Å": 2.4, "film's_largest_move_Å": 2.2, "lesser_sites_passed": 2}, {"top_eV": 1.39, "top_is": "the highest point of a pull or a band, as no saddle converged", "neighbours_at_the_top_Å": "H 2.08, Si 2.50, Si 2.56, Si 2.56, Si 2.59, Si 2.80, Si 3.07", "next_site_eV": 1.05, "neighbours_there_Å": "H 2.08, Si 2.46, Si 2.46, Si 2.55, Si 2.57, Si 2.67, Si 2.71, Si 2.94", "guest_moves_Å": 1.7, "film's_largest_move_Å": 1.1}], "film's_bonds_changed_at_the_end": {"broken": {"Si–Si": 3}, "made": {"Si–Si": 1}}, "lasting_change_in_the_film_eV": 0.98}}, "cell 3": {"search": "7 paths that a learned potential proposed, 414 pulls (106 of them drawing together atoms of the film that had lost a bond) and 18 bands met 264 sites and 4 converged saddles, in 31,012 force calls, of which the last 5,094 gained little or nothing.", "r²SCAN": {"first_site": {"film's_bonds_changed": {"broken": {"Si–H": 1, "Si–Si": 5}, "made": {"Si–H": 1, "Si–Si": 4}}, "neighbours_Å": "H 2.13, Si 2.58, Si 2.59, Si 2.71, Si 2.76, Si 2.90, Si 3.05", "cell's_moment_μB": 3.0, "guest's_Hirshfeld_moment_μB": 1.73, "lowest_empty_level": {"over_the_film's_valence_edge_eV": 0.73, "share_on_the_guest": 0.25}, "film's_strain_energy_eV": 0.21, "atoms_within_3.6_Å_of_the_guest_xyz": "H 0.09 -2.08 -0.47; Si 0.07 1.83 1.81; Si 2.34 -0.73 0.84; Si 1.56 -1.82 -1.04; Si -2.46 0.02 -1.14; Si 0.60 2.64 -0.53; Si -0.45 -0.43 2.83; Si 1.11 -0.32 -2.82; Si 0.54 2.03 -2.86"}, "highest_top": {"distance_from_the_lowest_site_Å": 4.7, "film's_bonds_changed_since_then": "none", "neighbours_Å": "Si 2.42, Si 2.57, Si 2.62, Si 2.73, Si 2.76, Si 2.80, Si 2.86, Si 3.03", "cell's_moment_μB": 1.0, "guest's_Hirshfeld_moment_μB": 0.89, "highest_filled_level": {"over_the_film's_valence_edge_eV": 0.62, "share_on_the_guest": 0.31}, "film's_strain_energy_eV": 0.6, "atoms_within_3.6_Å_of_the_guest_xyz": "Si 0.02 1.18 2.11; Si -0.22 -1.66 -1.94; Si 0.92 -1.47 1.96; Si -2.02 1.79 0.41; Si 0.82 0.43 -2.60; Si 2.02 1.74 -0.85; Si 0.39 -2.84 0.10; Si -2.47 -1.18 -1.29; Si 0.86 2.94 0.84; Si -2.62 -1.92 1.01"}, "hops": [{"top_eV": 0.74, "top_is": "the highest point of a pull or a band, as no saddle converged", "neighbours_at_the_top_Å": "H 2.14, Si 2.48, Si 2.70, Si 2.75, Si 2.80, Si 3.11, Si 3.15", "next_site_eV": -0.03, "neighbours_there_Å": "H 2.22, Si 2.47, Si 2.66, Si 2.72, Si 2.72, Si 2.77, Si 3.19", "guest_moves_Å": 0.1, "film's_largest_move_Å": 0.2, "lesser_sites_passed": 1}, {"top_eV": 1.58, "top_is": "the highest point of a pull or a band, as no saddle converged", "neighbours_at_the_top_Å": "H 2.06, H 2.27, Si 2.59, Si 2.61, Si 2.69, Si 3.13, Si 3.28", "next_site_eV": 0.49, "neighbours_there_Å": "Si 2.47, Si 2.63, Si 2.66, Si 2.66, Si 2.71, Si 2.80, Si 2.88, Si 3.02", "guest_moves_Å": 2.6, "film's_largest_move_Å": 1.2, "lesser_sites_passed": 1}, {"top_eV": 1.93, "neighbours_at_the_top_Å": "H 2.29, Si 2.47, Si 2.50, Si 2.53, Si 2.58, Si 2.71", "next_site_eV": 1.06, "neighbours_there_Å": "Si 2.47, Si 2.54, Si 2.55, Si 2.61, Si 2.77, Si 2.85, Si 2.85, Si 2.94", "guest_moves_Å": 4.8, "film's_largest_move_Å": 1.0, "lesser_sites_passed": 5}, {"top_eV": 2.08, "neighbours_at_the_top_Å": "Si 2.42, Si 2.57, Si 2.62, Si 2.73, Si 2.76, Si 2.80, Si 2.86, Si 3.03", "next_site_eV": 0.88, "neighbours_there_Å": "Si 2.42, Si 2.59, Si 2.60, Si 2.67, Si 2.72, Si 2.77, Si 2.77, Si 2.83, Si 2.87", "guest_moves_Å": 3.0, "film's_largest_move_Å": 1.4, "lesser_sites_passed": 2}, {"top_eV": 1.59, "top_is": "the highest point of a pull or a band, as no saddle converged", "neighbours_at_the_top_Å": "Si 2.52, Si 2.63, Si 2.68, Si 2.69, Si 2.83, Si 2.83, Si 2.86, Si 3.15, Si 3.16", "next_site_eV": 1.18, "neighbours_there_Å": "Si 2.59, Si 2.64, Si 2.66, Si 2.66, Si 2.81, Si 2.86, Si 3.15", "guest_moves_Å": 3.4, "film's_largest_move_Å": 1.3, "lesser_sites_passed": 4}, {"top_eV": 1.87, "neighbours_at_the_top_Å": "Si 2.48, Si 2.61, Si 2.63, Si 2.67, Si 2.70, Si 2.76, Si 3.07, Si 3.15", "next_site_eV": 0.57, "neighbours_there_Å": "Si 2.55, Si 2.57, Si 2.64, Si 2.65, Si 2.66, Si 2.76, Si 2.77, Si 2.88, Si 3.21", "guest_moves_Å": 3.8, "film's_largest_move_Å": 1.6, "lesser_sites_passed": 4}], "film's_bonds_changed_at_the_end": "none", "lasting_change_in_the_film_eV": 0.0}}}, "doubts": ["Some of these results are doubtful; see the notes after them."], "notes_on_the_results": {"doubts": ["The highest top in cell 1 is the highest point of a pull or a band, as no saddle converged, so it's rough.", "In cell 1 the guest leaves the film damaged, so a lower way probably exists, which may be a collective one.", "The highest top in cell 2 is the highest point of a pull or a band, as no saddle converged, so it's rough.", "In cell 2 the guest leaves the film damaged, so a lower way probably exists, which may be a collective one.", "At the lowest site in cell 3, in r²SCAN+rVV10, much of the spin lies in the film, away from the guest.", "At the lowest site in cell 3, the state in PBEsol and DD-PBE0 has a moment of about 1 μB, but the structure was found with 3.", "At the highest top in cell 3, in PBEsol, an electron lies in the film, away from the guest.", "At the highest top in cell 3, the state in r²SCAN, r²SCAN+rVV10, PBEsol, HSE06 and DD-PBE0 has a moment of about 1 μB, but the structure was found with 3."]}, "run_times": ["further relaxations at one charge, in r²SCAN at the searches' cutoff, in our DFT code, 3 runs (121 atoms): 311 to 324 s each on one H100.", "a stretch of the search for hops, in r²SCAN at the searches' cutoff, in our DFT code, 8 runs (121 atoms): 701 to 4,251 s each on one H100.", "searches for saddles and their ends with a learned potential, and not DFT, 6 runs (121 atoms): 379 to 577 s each on one shared H100.", "saddles from proposed paths, in r²SCAN at the searches' cutoff, in our DFT code, 3 runs (121 atoms): 774 to 894 s each on one H100.", "single points in r²SCAN, with the search for lower states, in our DFT code, 12 runs (120 to 121 atoms): 67 to 1,198 s each on 8 vCPUs (AMD EPYC 9755).", "single points in r²SCAN, then r²SCAN+rVV10, then PBEsol, with the search for lower states, in our DFT code, 8 runs (121 atoms): 281 to 535 s each on 8 vCPUs (AMD EPYC 9755).", "single points in HSE06, then DD-PBE0, with the search for lower states, in our DFT code, 8 runs (121 atoms): 26 to 56 s each on one H100.", "relaxations of the film with the guest taken out, in r²SCAN at the searches' cutoff, in our DFT code, 3 runs (120 atoms): 1,840 to 2,393 s each on 4 vCPUs (AMD EPYC 9755).", "bands that could complete a lower chain, in r²SCAN at the searches' cutoff, in our DFT code (121 atoms): 55 s on one H100."]}